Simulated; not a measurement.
{"formula": "Ce3RuSn6", "space_group": "Cmcm", "property": "altermagnetism and spin splitting", "method": {"name": "r²SCAN", "program": "dft", "known_error": "Its classing of a given order agreed with a second analysis for all 137 antiferromagnets in our tests, so it is as sure as the calculated order and structure."}, "notes": ["The values leave out spin–orbit coupling.", "The remaining notes are on the crystal's structure and ground state.", "r²SCAN leaves the 4f electron of trivalent Ce at the Fermi level, which can make an insulator a metal. A partly filled 4f shell has several states in r²SCAN, and a calculation can end in one that is up to 0.1 eV per atom above the lowest.", "r²SCAN can give a metal moments that are too large, or that the real one lacks, and can choose the wrong order."], "caution": "The crystal's structure or ground state is in some doubt; see the notes after the results.", "structure": {"cell": {"a": 4.705, "b": 16.986, "c": 13.388}, "sites": [["Ce", "4c", 0, 0.1026, 0.25], ["Ce", "8f", 0, 0.1022, 0.594], ["Ru", "4c", 0, 0.3024, 0.25], ["Sn", "4c", 0, 0.4577, 0.25], ["Sn", "4c", 0, 0.7336, 0.25], ["Sn", "8f", 0, 0.2452, 0.0681], ["Sn", "8f", 0, 0.4331, 0.5776]], "relaxed_in": "r²SCAN", "starting_structure": "a calculated one from the Materials Project"}, "values": {"is_altermagnet": false, "largest_spin_moment_within_a_sphere_μB": 1.02}, "ground_state": {"method": "r²SCAN", "program": "dft", "energy_above_hull_meV_per_atom": 0, "magnetic_order": "antiferromagnetic", "kind_of_order_is_decided_in_this_method": false}, "notes_on_the_results": {"notes": ["In the calculated order, spins are opposed in all of the Ce1–Ce2 pairs at 4.06 Å and in none of the Ce2–Ce2 pairs at 4.18 Å. An element's sites are numbered as they come in the structure. The real crystal's pattern can be another.", "It isn't an altermagnet, since a translation takes one spin's atoms to the other's, which makes the two spins' bands the same at every k-point. None of the orders that were searched is one.", "The remaining notes are on the crystal's structure and ground state.", "The magnetic order is undecided, since the lowest states are too close to rank with confidence."]}}